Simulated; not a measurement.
{"formula": "Zr4Pt2N", "space_group": "Fd-3m", "property": "pair of antisites", "of": {"defect": "Pt and Zr on each other's sites", "charge": 0}, "method": {"name": "r²SCAN supercell, relaxed in a fixed cell", "program": "dft", "known_error": "It wasn't checked against measurement; in our tests larger cells changed it by up to 0.52 eV, and may change it by more where the two atoms aren't neighbours or leave their sites."}, "notes": ["Two nearby atoms of unlike elements, from among Pt and Zr, were exchanged in a supercell of 56 atoms that repeats every 8.8 Å, and all atoms were relaxed in the fixed cell.", "An element's sites are numbered in the order in which the structure lists them.", "The values leave out spin–orbit coupling."], "structure": {"origin_choice": 2, "cell": {"a": 12.514}, "sites": [["Zr", "16c", 0, 0, 0], ["Zr", "48f", 0.4427, 0.125, 0.125], ["Pt", "32e", 0.2194, 0.2194, 0.2194], ["N", "16d", 0.5, 0.5, 0.5]], "relaxed_in": "r²SCAN", "starting_structure": "a calculated one from the Materials Project"}, "values": {"energy_to_exchange_two_nearby_atoms_eV": 2.18}, "ground_state": {"method": "r²SCAN", "program": "dft", "energy_above_hull_meV_per_atom": 1, "magnetic_order": "none"}, "notes_on_the_results": {"notes": ["The cheapest pair is Pt–Zr1 (2.80 Å), whose exchange takes 2.18 eV.", "The mean distance to the atoms that were nearest to each site goes from 2.79 to 2.95 Å with Zr on Pt's site (1 Pt and 5 Zr, which end at 2.70 to 3.08 Å) and from 2.80 to 2.78 Å with Pt on Zr1's site (1 Zr and 5 Pt). The distances that shorten by 0.4 Å or more, to under 3.6 Å, are 3 Pt–Zr from 3.34 to 2.89 Å.", "A learned potential (PET-OMat) gave DFT its first guess, and found no other low minimum by pushing the atoms around this pair, leaving aside any in which it goes back. A further pair was relaxed only with that potential, which puts Pt–Zr2 (2.77 Å) higher, though it can misrank them."]}, "run_times": {"this_property": ["The learned potential PET-OMat, relaxations of a supercell with an antisite pair (56 atoms, 2 defect positions): 27 s on 16 vCPUs (AMD EPYC).", "r²SCAN relaxation in a fixed cell, 2 runs (56 atoms, 25 k-points): 80 s (4 steps) and 83 s (5 steps) on 16 vCPUs (AMD EPYC).", "r²SCAN single point, 3 runs (56 atoms): from 2.5 min (25 k-points, spin-polarised) to 4.5 min (200 k-points) on 16 vCPUs (AMD EPYC), summing to 9.9 min.", "r²SCAN single point, 2 runs (28 atoms): 25 s (50 k-points) and 85 s (400 k-points) on 4 vCPUs (Intel Xeon 6975P-C).", "Together these used 3.6 vCPU-hours.", "Its runs, timed or not, include those on the perfect crystal."]}}